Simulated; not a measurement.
{"formula": "CuIn2PSe2", "space_group": "I-4m2", "property": "surface energy and band edges", "of": {"face": "(0 0 1)", "termination": "half a plane of Cu, with Se at 1.25 Å beneath it as cut"}, "method": {"name": "r²SCAN+rVV10 on a slab, with HSE06 for the band edges that are marked so", "program": "dft", "known_error": "In our tests on ten faces, ionisation energies were on average 0.4 eV off in HSE06 and 0.8 in r²SCAN, and up to 1.1 and 1.7 too low (MgO), and seven faces' affinities 0.3 and 0.4 eV off on average, and up to 0.9 and 1.2; the surface energy is untested."}, "notes": ["Those differ slightly, which adds to the error of any difference between the runs, and can by itself fail a check.", "The cut leaves half of one plane on each side, and a face that ends in a whole plane can have very different values.", "The cut breaks 11.7 Cu–Se (2.42 Å) bonds per nm², for the two new faces together.", "The slab is bare and stoichiometric. A learned potential (PET-OMat) chose its cut and starting positions, from which r²SCAN+rVV10 relaxed it, with its middle held. A reconstruction may have been missed.", "The remaining notes are on the crystal's structure and ground state.", "r²SCAN+rVV10 puts Cu's and Ag's filled d levels too high, so such a compound's gap is typically 0.6 to 1.1 eV too narrow, and can close."], "caution": "Some of these results are doubtful; see the notes after them.", "values": {"surface_energy_J_per_m2": 0.38, "ionisation_energy_eV": 4.95, "electron_affinity_eV": 4.84, "ionisation_energy_hse06_eV": 5.44, "electron_affinity_hse06_eV": 4.62, "gap_at_face_eV": 0.12, "tensile_surface_stress_averaged_over_directions_N_per_m": 0.2, "outer_atoms_move_out_from_slab_middle_A": {"Cu": -1.18}}, "structure": {"cell": {"a": 4.131, "c": 17.335}, "sites": [["Cu", "2a", 0, 0, 0], ["In", "4e", 0, 0, 0.3352], ["P", "2c", 0, 0.5, 0.25], ["Se", "4f", 0, 0.5, 0.5722]], "relaxed_in": "r²SCAN+rVV10", "starting_structure": "a calculated one, made by putting other elements into a structure from the Materials Project or the Crystallography Open Database and relaxing it with the learned potential PET-OMat", "slab": {"atoms": 36, "thickness_A": 26.0, "surface_cell": {"a": 5.84, "b": 5.84, "gamma": 90.0}}}, "ground_state": {"method": "r²SCAN+rVV10", "program": "dft", "energy_above_hull_meV_per_atom": 12, "magnetic_order": "none"}, "notes_on_the_results": {"notes": ["Relaxing moves Cu atoms by up to 1.2 Å, so the values are of a face that has rearranged, and may no longer end as it was cut."]}, "run_times": {"this_property": ["The learned potential PET-OMat, first guess at the structure, which DFT may not use (6 atoms): 14 s on 4 vCPUs (AMD EPYC).", "The learned potential PET-OMat, screening and relaxations of candidate slabs, 3 runs (at most 128 atoms): from 30 s (1 face) to 3.3 min (13 faces) on 16 vCPUs (AMD EPYC), summing to 4.6 min.", "r²SCAN+rVV10 relaxation in a fixed cell, 7 runs (cell with vacuum): from 27 s (24 atoms, 16 k-points, 4 steps) to 2.2 min (48 atoms, 27 k-points, 6 steps) on 16 vCPUs (AMD EPYC), summing to 7.4 min.", "r²SCAN+rVV10 single point, 4 runs: from 19 s (24 atoms, 9 k-points, cell with vacuum) to 39 s (24 atoms, 25 k-points, cell with vacuum) on 4 vCPUs (AMD EPYC), summing to 2.0 min.", "r²SCAN+rVV10 single point, 8 runs: from 20 s (30 atoms, 6 k-points, cell with vacuum) to 3.2 min (48 atoms, 56 k-points, cell with vacuum) on 16 vCPUs (AMD EPYC), summing to 8.8 min.", "r²SCAN+rVV10 single point with band energies, 3 runs (cell with vacuum): from 57 s (36 atoms, 25 k-points, bands at 28 k-points) to 4.9 min (48 atoms, 56 k-points, bands at 21 k-points) on 16 vCPUs (AMD EPYC), summing to 7.5 min.", "r²SCAN+rVV10 single point with band energies (6 atoms, 147 k-points, bands at 1 k-point): 9 s on 4 vCPUs (AMD EPYC).", "HSE06 single point (6 atoms, 147 k-points): 16 s on 16 vCPUs (AMD EPYC).", "HSE06 single point, 4 runs: from 41 s (6 atoms, 147 k-points) to 28 min (30 atoms, 10 k-points, cell with vacuum) on 16 vCPUs (AMD EPYC), summing to 59 min.", "HSE06 single point with band energies (6 atoms, 147 k-points, bands at 3 k-points): 39 s on 16 vCPUs (AMD EPYC).", "Together these used 24 vCPU-hours.", "These runs were for 3 cuts of its faces together."]}}